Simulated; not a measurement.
{"formula": "AcV3(BO3)4", "space_group": "R3", "property": "refractive index and optical absorption", "method": {"name": "r²SCAN+U by independent particles, moved to HSE06's gap, without excitons, local fields, phonons or spin–orbit coupling", "program": "dft", "known_error": "We have no test on magnets, and in our tests on 54 other crystals with direct gaps over 1.2 eV, it missed the refractive index measured below the gap by 3% on average."}, "notes": ["The onsets share the error of HSE06's gap. In our tests on seven magnetic oxides of Ti or V, HSE06's gap was 0.9 to 2.2 eV wider than the measured one.", "Coordinates of k are in the reciprocal axes of the conventional cell.", "The remaining notes are on the crystal's structure and ground state.", "In our tests on oxides, the gap in r²SCAN with a U missed measured ones by 0.5 eV on average, and was about as often too wide as too narrow.", "r²SCAN+U can choose the wrong magnetic order, or give one to a crystal that really has none.", "With a U, an order of the d orbitals can distort a crystal far more than it really does."], "caution": "Some of these results are doubtful; see the notes after them.", "values": {"refractive_index_at_long_wavelengths": 1.88, "electronic_permittivity": 3.55, "refractive_index_at_589_nm": 1.92, "refractive_index_at_589_nm_by_polarisation": {"across c": 1.95, "along c": 1.87}, "birefringence_at_long_wavelengths": 0.074, "birefringence_at_589_nm": 0.077, "abbe_number": 26, "onset_of_direct_absorption_at_1_per_μm_eV": 3.11, "onset_above_band_gap_eV": 0.09, "onset_of_direct_absorption_at_10_per_μm_eV": 3.49, "direct_absorption_at_589_nm_per_μm": 0, "efficiency_of_an_ideal_solar_cell_0.5_μm_thick_by_direct_absorption_percent": 2.9}, "structure": {"cell": {"a": 9.679, "c": 7.77}, "sites": [["Ac", "3a", 0, 0, 0], ["V", "9b", 0.0074, 0.559, 0.0244], ["B", "3a", 0, 0, 0.5143], ["B", "9b", 0.1107, 0.3381, 0.8522], ["O", "9b", 0.0105, 0.5895, 0.5333], ["O", "9b", 0.0262, 0.2101, 0.205], ["O", "9b", 0.1327, 0.4354, 0.4866], ["O", "9b", 0.1447, 0.1424, 0.5173]], "relaxed_in": "r²SCAN+U (U = 1 eV on V)", "starting_structure": "a calculated one from the Alexandria database"}, "ground_state": {"method": "r²SCAN+U", "program": "dft", "energy_above_hull_meV_per_atom": 28, "magnetic_order": "ferromagnetic"}, "notes_on_the_results": {"notes": ["Every transition is moved up by 1.58 eV, which makes the least direct gap 3.10 eV, as in HSE06. The band gap in HSE06 is 3.01 eV, and without phonons nothing is absorbed between the two.", "The transition across r²SCAN+U's least direct gap, at the zone-boundary point k = (0.5, 0, 0.5), is forbidden or nearly so: its Kane energy 2|p|²/m is under 0.01 eV. No transition at that point up to 3.0 eV higher has a mean Kane energy of 1 eV.", "The polarisations' onsets lie close together: their spread, from where one reaches 1 per μm to where all do, is 0.02 eV.", "Up to 10 eV, the mean ε₂, smoothed by 0.1 eV, has peaks of 0.82 at 3.5 eV, 0.82 at 5.2 eV, 1.4 at 6.2 eV and 4.0 at 8.9 eV.", "Sunlight (AM1.5G) offers 1.8 mA/cm² above the band gap of 3.01 eV, of which a film 500 nm thick on a mirror, with no reflection at its front, absorbs 1.2 by direct transitions. With only the radiative loss of a perfect absorber with that gap, a film's efficiency would be 2.9%. That is as uncertain as the absorption near the edge.", "The shift exceeds the gap that it corrects, so the strength of the absorption near the edge is uncertain. Where that absorption is strong, the index is uncertain too, even at long wavelengths. In a magnet one shift for all transitions is crude, and those within an ion's own shell, which colour many such crystals, are missing.", "The remaining notes are on the crystal's structure and ground state.", "The crystal's relaxation began in space group R32 with 20 atoms in the primitive cell, and didn't keep that symmetry."]}, "run_times": {"this_property": ["HSE06 single point with band energies (20 atoms, 54 k-points, bands at 6 k-points, spin-polarised): 2.6 min on 32 vCPUs (Intel Xeon).", "r²SCAN+U single point with independent-particle optics, 2 runs (20 atoms, 256 k-points, spin-polarised): 2.6 min (1 k-point for the optics, 54 empty bands) and 9.5 min (78 empty bands, k·p interpolation between the k-points) on 16 vCPUs (Intel Xeon).", "Together these used 4.6 vCPU-hours."]}}